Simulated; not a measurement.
{"formula": "C8H6EuNO8", "space_group": "P-1", "property": "refractive index and optical absorption", "method": {"name": "r²SCAN+rVV10 by independent particles, moved to HSE06's gap, without excitons, local fields, phonons or spin–orbit coupling", "program": "dft", "known_error": "We have no test on magnets, and in our tests on 54 other crystals with direct gaps over 1.2 eV, it missed the refractive index measured below the gap by 3% on average."}, "notes": ["Spin–orbit coupling, which is left out, splits a partly filled f shell, and may change the gap and this spectrum markedly.", "The onsets share the error of HSE06's gap. We have no test on trivalent europium, whose empty 4f level may set the gap, and in our tests on three chalcogenides of divalent europium, whose gaps start from 4f levels, HSE06 was 1 to 1.5 eV narrower than the measured gap.", "Coordinates of k are in the reciprocal axes of the conventional cell.", "The remaining notes are on the crystal's structure and ground state.", "r²SCAN puts Eu's filled 4f levels too high, which narrows the gap of a compound of divalent Eu or closes it, and its volume can be 5% too small. It also binds trivalent Eu too weakly, by about 0.6 eV for each Eu atom beyond its usual error, in our test against measurement.", "Beside the open 4f shell of trivalent Ce, Eu or Yb, the gap in r²SCAN+rVV10 usually opens at the 4f levels, and was 4 to 8 times too narrow in our tests on five oxides.", "r²SCAN+rVV10 can choose the wrong magnetic order, or give one to a crystal that really has none."], "caution": "The crystal's structure or ground state is in some doubt; see the notes after the results.", "structure": {"cell": {"a": 8.365, "b": 8.031, "c": 8.739, "alpha": 107.49, "beta": 113.25, "gamma": 89.42}, "sites": [["N", "2i", 0.0919, 0.3637, 0.2843], ["H", "2i", 0.0729, 0.1777, 0.8806], ["H", "2i", 0.1059, 0.6178, 0.6286], ["H", "2i", 0.2828, 0.3459, 0.1882], ["H", "2i", 0.3315, 0.7947, 0.9279], ["H", "2i", 0.3792, 0.8031, 0.5426], ["H", "2i", 0.3658, 0.6012, 0.4648], ["Eu", "2i", 0.3425, 0.2358, 0.6173], ["C", "2i", 0.0265, 0.2196, -0.0161], ["C", "2i", 0.0504, 0.9192, 0.5068], ["C", "2i", 0.0774, 0.6665, 0.7434], ["C", "2i", 0.147, 0.8231, 0.0474], ["C", "2i", 0.1444, 0.3133, 0.1511], ["C", "2i", 0.1984, 0.7622, 0.909], ["C", "2i", 0.2744, 0.9374, 0.2242], ["C", "2i", 0.459, 0.4376, 0.0307], ["O", "2i", 0.0396, 0.229, 0.5699], ["O", "2i", 0.2128, 0.0438, 0.3184], ["O", "2i", 0.2133, 0.9499, 0.5938], ["O", "2i", 0.2118, 0.4359, 0.4468], ["O", "2i", 0.3578, 0.3064, 0.9135], ["O", "2i", 0.4348, 0.9231, 0.2665], ["O", "2i", 0.4328, 0.711, 0.4848], ["O", "2i", 0.5023, 0.4781, 0.1937]], "relaxed_in": "r²SCAN+rVV10", "starting_structure": "a measured one from the Crystallography Open Database"}, "values": {"refractive_index_at_long_wavelengths": 1.72, "electronic_permittivity": 2.94, "refractive_index_at_589_nm": 1.77, "refractive_index_at_589_nm_by_polarisation": {"at 14° from b": 1.58, "at 25° from a": 1.74, "at 57° from c": 1.97}, "birefringence_at_long_wavelengths": 0.343, "birefringence_at_589_nm": 0.393, "abbe_number": 11, "onset_of_direct_absorption_at_1_per_μm_eV": 2.82, "onset_above_band_gap_eV": 0.01, "onset_of_direct_absorption_at_10_per_μm_eV": 3.0, "direct_absorption_at_589_nm_per_μm": 0, "efficiency_of_an_ideal_solar_cell_0.5_μm_thick_by_direct_absorption_percent": 6.7}, "ground_state": {"method": "r²SCAN+rVV10", "program": "dft", "energy_above_hull_meV_per_atom": 221, "magnetic_order": "ferromagnetic", "kind_of_order_is_decided_in_this_method": false}, "notes_on_the_results": {"notes": ["Every transition is moved up by 2.30 eV, which makes the least direct gap 2.81 eV, as in HSE06. That is also its band gap.", "The transition across r²SCAN+rVV10's least direct gap, at the zone-boundary point k = (0, 0.5, −0.5), is forbidden or nearly so: its Kane energy 2|p|²/m is under 0.01 eV. The first transition at that point whose mean Kane energy is 1 eV or more lies 2.91 eV higher.", "Some polarisation reaches 1 per μm at 2.81 eV, and at 2.95 eV all of them do, a spread of 0.14 eV. The first polarisation lies at 41° from a and the last at 27° from b, 80° apart.", "Up to 10 eV, the mean ε₂, smoothed, has 5 peaks, of which the lowest in energy and the most prominent are 1.0 at 3.0 eV, 4.0 at 6.0 eV, 2.5 at 6.9 eV and 2.5 at 8.1 eV.", "Sunlight (AM1.5G) offers 3.0 mA/cm² above the band gap of 2.81 eV, of which a film 500 nm thick on a mirror, with no reflection at its front, absorbs 2.9. With only the radiative loss of a perfect absorber with that gap, a film's efficiency would be 6.7%. That is as uncertain as the absorption near the edge.", "The shift exceeds the gap that it corrects, so the strength of the absorption near the edge is uncertain. Where that absorption is strong, the index is uncertain too, even at long wavelengths. In a magnet one shift for all transitions is crude, and those within an ion's own shell, which colour many such crystals, are missing. Local fields, which are strong in a molecule or a molecular ion, would lower the index most along its bonds, and can halve the birefringence, though they hardly changed a carbonate's. r²SCAN+rVV10 misplaces the f levels of Eu, so the transitions from or to them are unreliable.", "The remaining notes are on the crystal's structure and ground state.", "Its volume ends 5% smaller than in the measured structure from which it began.", "Its Eu has a moment of about 6 μB, which marks it as trivalent, or nearly so. The real trivalent ion has no moment in its ground state, since its orbital moment, which is left out here, cancels its spin. r²SCAN+rVV10 also puts its one empty majority-spin 4f level at or just above the Fermi level, which closes any real gap or makes it far too narrow.", "The magnetic order is undecided, since the lowest states are too close to rank with confidence."]}, "run_times": {"this_property": ["HSE06 single point with band energies (48 atoms, 18 k-points, bands at 7 k-points, spin-polarised): 2.1 min on 32 vCPUs (AMD EPYC).", "r²SCAN+rVV10 single point with independent-particle optics, 2 runs (48 atoms, 80 k-points, spin-polarised): 4.2 min (1 k-point for the optics, 82 empty bands) and 52 min (145 empty bands) on 16 vCPUs (AMD EPYC).", "Together these used 16 vCPU-hours."]}}